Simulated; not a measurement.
{"formula": "BaSr2Ca", "space_group": "Fm-3m", "property": "surface energy and work function", "of": {"face": "(1 1 0)", "termination": "BaSr2Ca, with BaSr2Ca at 3.36 Å beneath it as cut"}, "method": {"name": "r²SCAN on a slab", "program": "dft", "known_error": "In our r²SCAN tests, work functions were 0.2 eV too low on average and up to 0.7 (37 faces of 16 crystals), and five elements' mean surface energies within 21% of measurement; compounds' are untested."}, "notes": ["The surface stress is rough: in our test on one face of a metal, it went from 0.8 to 1.9 N/m with the mesh and the thickness.", "The cut breaks 6.2 Ba–Ca (4.76 Å), 6.2 Ba–Sr (4.12 Å), 6.2 Sr–Ca (4.12 Å) and 6.2 Sr–Sr (4.76 Å) bonds per nm², for the two new faces together.", "The slab is bare and stoichiometric. A learned potential (PET-OMat) chose its cut and starting positions, from which r²SCAN relaxed it. A reconstruction may have been missed, and no other thickness was tried."], "caution": "Some of these results are doubtful; see the notes after them.", "values": {"surface_energy_J_per_m2": 0.4, "work_function_eV": 2.6, "tensile_surface_stress_averaged_over_directions_N_per_m": -0.1, "outer_atoms_move_out_from_slab_middle_A": {"Ba": 0.03, "Sr": -0.11, "Ca": -0.28}}, "structure": {"cell": {"a": 9.514}, "sites": [["Ba", "4a", 0, 0, 0], ["Sr", "8c", 0.25, 0.25, 0.25], ["Ca", "4b", 0.5, 0.5, 0.5]], "relaxed_in": "r²SCAN", "starting_structure": "a calculated one from the Alexandria database", "slab": {"atoms": 20, "thickness_A": 16.8, "surface_cell": {"a": 6.73, "b": 9.51, "gamma": 90.0}}}, "ground_state": {"method": "r²SCAN", "program": "dft", "energy_above_hull_meV_per_atom": 28, "magnetic_order": "none"}, "notes_on_the_results": {"notes": ["The atoms of so soft a crystal can stay where the learned potential left them, with forces under the limit, so the outer atoms' moves are unsure."]}, "run_times": {"this_property": ["The learned potential PET-OMat, first guess at the structure, which DFT may not use (4 atoms): 14 s on 4 vCPUs (AMD EPYC).", "The learned potential PET-OMat, screening and relaxations of candidate slabs, 3 runs (at most 112 atoms): from 22 s (1 face) to 69 s (9 faces) on 16 vCPUs (Intel Xeon), summing to 2.0 min.", "r²SCAN relaxation in a fixed cell, 5 runs (cell with vacuum): from 12 s (12 atoms, 36 k-points, 4 steps) to 3.0 min (24 atoms, 24 k-points, 4 steps) on 16 vCPUs, summing to 4.3 min.", "r²SCAN single point, 6 runs: from 18 s (12 atoms, 81 k-points, cell with vacuum) to 85 s (24 atoms, 45 k-points, cell with vacuum) on 16 vCPUs, summing to 4.6 min.", "r²SCAN single point, 4 runs: from 17 s (4 atoms, 972 k-points) to 30 s (4 atoms, 1,080 k-points) on 4 vCPUs (AMD EPYC), summing to 92 s.", "Together these used 3.0 vCPU-hours.", "These runs were for 5 cuts of its faces together."]}}